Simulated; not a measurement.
{"formula": "V3ICl7", "space_group": "P3m1", "property": "Bader charges", "method": {"name": "r²SCAN+U+rVV10 (U = 1 eV on V), with Bader's analysis of the density", "program": "our DFT code", "known_error": "In our tests on over 100 crystals, our DFT code's and VASP's mean charges of an element differed by 0.01 e in the median, and by about 0.3 e at most, in perchlorates, where our DFT code's match a calculation with all the electrons."}, "notes": ["Sites are numbered by element in the order of the structure's list, and are given only where an element's atoms differ by 0.05 e or more.", "A range is over the atoms of one site, which the magnetic order or its distortion makes unlike.", "A Bader charge is not an oxidation state: in a salt it's usually smaller, and in an alloy it also counts how the atoms share the space.", "Our own script averages the atoms' charges, and gives any maximum of the density on a bond between two like atoms of a non-metal or metalloid to those atoms.", "Electrons between the atoms, as in an electride, count as an atom's unless the density has a maximum there.", "The values leave out spin–orbit coupling.", "The remaining notes are on the crystal's structure and ground state.", "r²SCAN+U+rVV10 can choose the wrong magnetic order, or give one to a crystal that really has none."], "caution": "The crystal's structure or ground state is in some doubt; see the notes after the results.", "structure": {"cell": {"a": 7.215, "c": 6.101}, "sites": [["V", "3d", 0.1704, 0.8296, 0], ["I", "1a", 0, 0, 0.2948], ["Cl", "1b", "1/3", "2/3", 0.7595], ["Cl", "3d", 0.4894, 0.5106, 0.2145], ["Cl", "3d", 0.8418, 0.1582, 0.7957]], "relaxed_in": "r²SCAN+U+rVV10 (U = 1 eV on V)", "starting_structure": "a guess, made by putting other elements into another crystal's structure, and relaxing or resizing it with learned potentials"}, "values": {"mean_charges_e": {"V": 1.62, "I": -0.42, "Cl": -0.63}, "charges_of_unlike_sites_e": {"V": {"from": 1.58, "to": 1.7}}, "mean_basin_volumes_Å3": {"V": 10.2, "I": 37.8, "Cl": 29.1}}, "ground_state": {"method": "r²SCAN+U+rVV10", "program": "our DFT code", "energy_above_hull_meV_per_atom": 37, "magnetic_order": "antiferromagnetic", "kind_of_order_is_decided_in_this_method": false}, "notes_on_the_results": {"notes": ["The remaining notes are on the crystal's structure and ground state.", "The magnetic order is undecided, since the lowest states are too close to rank with confidence.", "In its magnetic order, a distortion strains the crystal by up to 0.6% and shifts atoms by up to 0.07 Å, which is averaged out in the structure that is given.", "The ground state's Fermi level lies about 0.2 eV above a gap of about 0.7 eV, with 2 electrons between them for every 22 atoms.", "The crystal comes out as a metal with its U, which suits insulators: a U favours moments, and an order of charges or orbitals that would open a gap can be missed."]}, "run_times": {"this_property": ["Our DFT code, r²SCAN+U+rVV10 single point with Bader charges (22 atoms, 192 k-points, spin-polarised): 2.1 min on 16 vCPUs (Intel Xeon)."]}}